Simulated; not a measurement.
{"formula": "Bi2O2Se", "space_group": "I4/mmm", "property": "the electronic and static permittivities, Born charges and optical vibrations at Γ", "method": {"name": "the dielectric response, starting from the crystal as relaxed in PBE+D3", "program": "our DFT code", "run_in": "PBE+D3", "as_run": ["Our DFT code calculated the response to a field and the vibrations at Γ by perturbation theory in PBE+D3, for the relaxed crystal."], "by_quantity": ["birefringence: PBE+D3, of the electrons alone, at long wavelengths; in size", "refractive index: PBE+D3, of the electrons alone, at long wavelengths"], "in_general": "Perturbation theory gives the electronic permittivity and, except in most magnets, the Born charges. Where it can't take the ground state's functional, another stands in. Harmonic vibrations give the ions' part. Against measurements, r²SCAN's electronic permittivity was typically 5% off (HSE06's 2%), at worst 31% high or 66% low, and the top frequency 3%. Across 120 crystals, r²SCAN's static permittivity was typically 4% off below 20, and 21% above. Our DFT code gives the electrons' response and force constants. A repeat uses VASP. Our own scripts take slopes where runs give only forces or Berry phases, impose symmetry and sum rules, find the modes, and apply Gonze and Lee's formulas."}, "notes": ["Our DFT code calculated the response to a field and the vibrations at Γ by perturbation theory in PBE+D3, for the relaxed crystal."], "caution": "Some of these results are doubtful; see the notes after them.", "values": {"electronic_permittivity": 12.6, "static_permittivity": 142.6, "refractive_index": 3.55, "birefringence": 0.503, "lowest_optical_vibration_at_Γ_in_cm⁻¹": 53, "highest_vibration_at_Γ_without_the_longitudinal_shift_in_cm⁻¹": 431, "highest_vibration_at_Γ_with_the_longitudinal_shift_in_cm⁻¹": 494}, "structure": {"cell": {"a": 3.89, "c": 12.195}, "sites": [["Bi", "4e", 0, 0, 0.3545], ["O", "4d", 0, 0.5, 0.25], ["Se", "2a", 0, 0, 0]], "relaxed_in": "PBE+D3", "starting_structure": "a calculated one from the Materials Project"}, "notes_on_the_results": {"notes": ["Electronic permittivity ε∞, with the ions held: 13.76 in the plane of a and b and 10.28 along c, with a mean of 12.60. Well below the gap and above the vibrations, the mean gives a refractive index of 3.550, and the birefringence is 0.503, with the lower index for a field along c. In PBE+D3, whose gaps are usually too narrow, the least direct gap is only 1.47 eV, and spin–orbit coupling is left out, so the index and the figures that follow from it may be far off.", "Born charges in e, as means over directions: Bi +5.88, O −3.94, Se −3.89 (principal values −4.32, −4.32 and −3.03).", "Static permittivity, with the ions free and the cell held: 170 in the plane of a and b and 87.8 along c, with a mean of 143. Of the 130 that the ions add to the mean, 95.0 comes from the vibration at 53 cm⁻¹ (kinetic energy 80% Se and 18% Bi) and 23.7 from that at 64 cm⁻¹ (79% Se and 18% Bi). The polar vibrations' mean frequency, weighted by what each adds and taken over inverse squares, is 57 cm⁻¹.", "Optical vibrations at Γ, without the longitudinal shift, in cm⁻¹: 53* (×2), 64*, 66 (×2), 162, 264* (×2), 352, 376*, 431 (×2). Those marked * are infrared-active. The lowest one's kinetic energy is 80% Se and 18% Bi, and the highest one's 100% O. With the field that a long polar wave brings, the highest frequency in any direction is 494 cm⁻¹, and that vibration's kinetic energy is 93% O."], "on_the_method": {"caveats": ["In PBE+D3, whose gaps are usually too narrow, the least direct gap is only 1.47 eV, and spin–orbit coupling is left out, so the index and the figures that follow from it may be far off."]}}, "run_times": {"this_calculation": ["Our DFT code, PBE+D3 DFPT Γ-point phonons, permittivity and Born charges with their ground state (5 atoms, 243 k-points, 864-point k-mesh for the field's response in a reduced basis, 2,048-point k-mesh for the sum of the electric susceptibility): 72 s on 4 vCPUs (AMD EPYC).", "Our DFT code, PBE+D3 DFPT Γ-point phonons with their ground state (5 atoms, 972 k-points): 50 s on 16 vCPUs (Intel Xeon).", "Together these used 18 vCPU-minutes."]}}